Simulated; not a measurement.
{"formula": "HfVO4", "space_group": "P2/c", "property": "magnetic ordering temperature, exchange couplings and magnons", "method": {"name": "r²SCAN+U (U = 1 eV on V) fit to collinear orders' energies, with a classical Monte Carlo", "program": "The DFT code and UppASD 6.0.2", "known_error": "On oxides and fluorides with a U it was mostly too low, and came within a quarter of the measured ordering temperature for 7 of 9 in our first test but only 1 of 11 in a second, where it gave 0.1 to 2 times the measured one, and it was far too high for a ferromagnetic iodide."}, "notes": ["The couplings are from the energies of collinear orders, with the relaxed crystal held. 21 runs were made, in cells of up to 24 atoms. The k-meshes have 40 to 90 points.", "The magnons are from linear spin-wave theory without anisotropy.", "The Curie–Weiss temperature is much rougher than an ordering temperature, and can have the wrong sign where couplings compete.", "A coupling's neighbours are the number of such pairs that an atom of its first site has, on average.", "With the same couplings, quantum spins S would have mean-field and Curie–Weiss temperatures (S + 1)/S times as large as these classical ones.", "With a U the couplings and magnons may still be too strong. Classical spins order too low, which can hide that in the temperature.", "The values leave out spin–orbit coupling.", "The remaining notes are on the crystal's structure and ground state.", "r²SCAN+U can choose the wrong magnetic order, or give one to a crystal that really has none.", "A U can give moments to a compound with one d electron that really has none, as it does the metal SrVO₃, and VO₂, whose ions really pair."], "values": {"neel_temperature_K": 5.2, "mean_field_temperature_K": 6.7, "curie_weiss_temperature_K": 1.4, "model_keeps_the_order": true, "magnon_bandwidth_meV": 4.9, "fastest_magnon_speed_km_per_s": 1.1, "slowest_magnon_speed_km_per_s": 0.77, "mean_spins_with_what_they_induce_μB": {"V": 1.0}, "chief_couplings": [{"pair": "V–V", "distance_Å": 3.22, "neighbours": 2, "spins": "parallel", "J_meV": 0.13}, {"pair": "V–V", "distance_Å": 3.97, "neighbours": 2, "spins": "parallel", "J_meV": 0.03}, {"pair": "V–V", "distance_Å": 4.85, "neighbours": 2, "spins": "opposed", "J_meV": -0.19}, {"pair": "V–V", "distance_Å": 5.0, "neighbours": 2, "spins": "parallel", "J_meV": 0.09}, {"pair": "V–V", "distance_Å": 5.12, "neighbours": 2, "spins": "parallel", "J_meV": 0.27}, {"pair": "V–V", "distance_Å": 5.57, "neighbours": 2, "spins": "opposed", "J_meV": -0.03}, {"pair": "V–V", "distance_Å": 6.04, "neighbours": 2, "spins": "opposed", "J_meV": 0.09}, {"pair": "V–V", "distance_Å": 6.54, "neighbours": 2, "spins": "opposed", "J_meV": -0.16}, {"pair": "V–V", "distance_Å": 7.05, "neighbours": 4, "spins": "opposed", "J_meV": -0.03}]}, "structure": {"cell": {"a": 4.852, "b": 5.116, "c": 5.002, "beta": 96.78}, "sites": [["Hf", "2e", 0, 0.2389, 0.25], ["V", "2f", 0.5, 0.6985, 0.25], ["O", "4g", 0.2365, 0.0789, 0.5948], ["O", "4g", 0.2527, 0.4359, 0.9822]], "relaxed_in": "r²SCAN+U (U = 1 eV on V)", "starting_structure": "a calculated one from the Alexandria database"}, "ground_state": {"method": "r²SCAN+U", "program": "dft", "energy_above_hull_meV_per_atom": 13, "magnetic_order": "antiferromagnetic"}, "notes_on_the_results": {"notes": ["They are fitted to E = −Σ J e·e over pairs of unit vectors, so a positive J favours parallel spins. There are 10 couplings, out to 7.2 Å, which take in those of longer bonds. Of the couplings, 1 is too small to tell from none, and taken as none. The fit has no separate term for 2 bonds within that reach. The fit misses the energies by 0.03 meV per spin, where those energies span 1.4 meV per spin. So large a misfit could hide weak couplings that matter, so the results are rough.", "All of one atom's couplings add up to: V +1.73 meV. In such a sum each counts as positive where it favours this order. In the model, parallel spins lie 0.68 meV per spin above this order, with the structure held.", "In the model this order is stable against every small turn, so no spiral, canting or other order lies lower."]}, "run_times": {"this_property": ["r²SCAN+U single point, 11 runs (spin-polarised): from 15 s (12 atoms, 90 k-points) to 50 s (24 atoms, 40 k-points) on 4 vCPUs (AMD EPYC), summing to 5.0 min.", "r²SCAN+U single point, 10 runs (24 atoms, spin-polarised): from 12 s (48 k-points) to 18 s (45 k-points) on 16 vCPUs (AMD EPYC), summing to 2.4 min.", "UppASD, classical Heisenberg Monte Carlo temperature scan with the model's ground state and spin waves (4 spins and 40 couplings per cell, supercells of some thousands of spins): 25 s on 16 vCPUs (AMD EPYC).", "Together these used 65 vCPU-minutes."]}}